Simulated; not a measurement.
{"formula": "SrPt5Ga2", "space_group": "Immm", "property": "Bader charges", "method": {"name": "r²SCAN, with Bader's analysis of the density", "program": "our DFT code", "known_error": "In our tests on over 100 crystals, our DFT code's and VASP's mean charges of an element differed by 0.01 e in the median, and by about 0.3 e at most, in perchlorates, where our DFT code's match a calculation with all the electrons."}, "notes": ["Sites are numbered by element in the order of the structure's list, and are given only where an element's atoms differ by 0.05 e or more.", "A Bader charge is not an oxidation state: in a salt it's usually smaller, and in an alloy it also counts how the atoms share the space.", "Our own script averages the atoms' charges, and gives any maximum of the density on a bond between two like atoms of a non-metal or metalloid to those atoms.", "Electrons between the atoms, as in an electride, count as an atom's unless the density has a maximum there.", "The values leave out spin–orbit coupling."], "values": {"mean_charges_e": {"Sr": 1.45, "Pt": -0.59, "Ga": 0.74}, "charges_of_unlike_sites_e": {"Pt1": -0.44, "Pt2": -0.62}, "mean_basin_volumes_Å3": {"Sr": 17.3, "Pt": 20.3, "Ga": 11.6}}, "structure": {"cell": {"a": 3.951, "b": 7.188, "c": 10.003}, "sites": [["Sr", "2a", 0, 0, 0], ["Pt", "2d", 0.5, 0, 0.5], ["Pt", "8l", 0, 0.1946, 0.3539], ["Ga", "4j", 0.5, 0, 0.2548]], "relaxed_in": "r²SCAN", "starting_structure": "a calculated one from the Alexandria database"}, "ground_state": {"method": "r²SCAN", "program": "our DFT code", "energy_above_hull_meV_per_atom": 22, "magnetic_order": "none"}, "run_times": {"this_property": ["Our DFT code, r²SCAN single point with Bader charges (8 atoms, 640 k-points): 35 s on 4 vCPUs (AMD EPYC)."]}}